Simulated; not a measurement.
{"formula": "Sb2O5", "space_group": "C2/c", "property": "relaxed structure and ground state", "method": {"name": "revPBE", "program": "dft", "in_general": "The crystal is relaxed with density functional theory in a plane-wave PAW code, using revPBE, a GGA functional, with spin. DFT starts from a learned potential's guess (PET-MAD or PET-OMat) where that lies near the starting structure, and from the starting structure too where the guess goes far. A few collinear magnetic orders are tried wherever a moment survives, and the relaxation keeps the starting symmetry unless such an order lowers it. All this is at 0 K, for perfectly ordered crystals, without zero-point energy, spin–orbit coupling, a Hubbard U or long-range dispersion forces.", "caveats": ["This is the usual monoclinic Sb₂O₅. An early report has it as cubic."]}, "values": {"volume_Å3_per_atom": 12.39, "density_g_per_cm3": 6.2, "formation_energy_eV_per_atom": -1.019, "band_gap_eV": 0.5, "least_direct_gap_eV": 0.56, "magnetic_order": "none"}, "structure": {"cell": {"a": 12.962, "b": 4.954, "c": 5.554, "beta": 103.49}, "sites": [["Sb", "8f", 0.1383, 0.2365, 0.2856], ["O", "4e", 0, 0.4131, 0.25], ["O", "8f", 0.1025, 0.0863, 0.9549], ["O", "8f", 0.2022, 0.4205, 0.6225]], "relaxed_in": "revPBE", "starting_structure": "a measured one from the Crystallography Open Database", "before_relaxation": {"space_group": "C2/c", "cell": {"a": 12.646, "b": 4.782, "c": 5.425, "beta": 103.91}, "sites": [["Sb", "8f", 0.1378, 0.2409, 0.2798], ["O", "4e", 0, 0.4194, 0.25], ["O", "8f", 0.1029, 0.0853, 0.949], ["O", "8f", 0.2029, 0.4201, 0.6248]]}}, "measured": ["Measured at an unlisted temperature: a = 12.646 Å, b = 4.782 Å, c = 5.425 Å and β = 103.91° (Jansen, Acta Crystallographica B, 1979; COD 9011205). The relaxed volume is 8.9% larger. In the measured cell, the relaxed fractional coordinates put every atom within 0.04 Å of its measured place."], "notes_on_the_results": {"notes": ["Relaxed Sb₂O₅: space group C2/c, 14 atoms in the primitive cell, 12.39 Å³ per atom, 6.20 g/cm³", "Neighbours: Sb has 6 O at 1.93 to 2.18 Å [SbO₆ octahedron, uneven bonds, angles 78 to 96°]. O1 has 2 Sb at 1.96 Å (127° apart). O2 has 2 Sb at 1.93 and 1.96 Å (137° apart). O3 has 3 Sb (1 at 2.07, 1 at 2.16 and 1 at 2.18 Å). The shortest Sb–Sb distance is 3.29 Å.", "Formation energy: −1.019 eV per atom, from rhombohedral Sb (space group R-3m) and O₂ molecules.", "Magnetism: no moments survive from a start with parallel spins.", "Band gap (revPBE): 0.50 eV, indirect, from a point near k = (0.26, 0, −0.16) to Γ. At their nearest, the two edges' k-points lie 0.20 Å⁻¹ apart. The least direct gap is 0.56 eV, at Γ. Here k is in the reciprocal axes of the conventional cell."]}, "run_times": {"this_calculation": ["revPBE single point, 2 runs (14 atoms): 7 s (60 k-points, spin-polarised) and 10 s (243 k-points) on 4 vCPUs (AMD EPYC).", "revPBE relaxation (14 atoms, 120 k-points, 7 steps): 9 s on 16 vCPUs (Intel Xeon).", "revPBE single point with band energies (14 atoms, 147 k-points, bands at 237 k-points): 19 s on 16 vCPUs (Intel Xeon).", "revPBE single point with band energies, 2 runs (14 atoms, 147 k-points): 7 s (bands at 10 k-points) and 8 s (bands at 24 k-points) on 4 vCPUs (AMD EPYC).", "Together these used 9.6 vCPU-minutes."]}}